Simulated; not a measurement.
{"formula": "Ba2TeS", "space_group": "P6_3/mmc", "property": "lattice thermal conductivity", "of": {"temperature_K": 600}, "method": {"name": "the phonons' Boltzmann equation with three-phonon, four-phonon and isotope scattering, and wave-like tunnelling between branches, on forces from r²SCAN+rVV10", "program": "The DFT code, phono3py 4.13 and FourPhonon 1.3, with our own scripts for the force constants", "known_error": "In our test of r²SCAN near 300 K on 7 crystals with such strongly damped phonons, it was typically a factor of 1.4 from the measured value, and mostly too low."}, "notes": ["Te and S are ordered here on sites with like surroundings, over which a real sample may mix them at random. The conductivity is the ordered model's. Scattering by disorder is left out, so the disordered alloy's may be several times lower, above all where it mixes unlike masses.", "The conductivity is a mean over directions, for the perfect lattice as it is at 0 K, whether or not that survives to this temperature.", "The force constants were fitted to the forces in 78 randomly displaced supercells, with Born charges found by perturbation theory with r²SCAN.", "The strongest bonds set the cubic forces' share, which says little of a loosely held atom.", "The carriers' medians are weighted by the heat that each mode carries, and that of the free path needn't be the product of the other two. These medians follow whichever modes still carry the heat, so more scattering can raise them.", "Branches are counted from the lowest at each wavevector.", "The phonons' mesh has 1,445 wavevectors, and a listed mode's share of the heat is that of all its equivalent wavevectors together. The modes nearest Γ also stand for the longer waves that the mesh misses, so their shares, and those of the lowest frequencies, depend on the mesh.", "Tunnelling between branches is in the conductivity, and is left out of the shares of the heat and of the medians.", "Wavevectors q are in the reciprocal axes of the conventional cell.", "The values leave out spin–orbit coupling.", "The remaining notes are on the crystal's structure and ground state.", "The gap in r²SCAN+rVV10 is typically 20 to 30% too narrow, by our tests.", "With spin–orbit coupling a gap in r²SCAN+rVV10 is usually too narrow, so it needn't be nearer the real one than the gap without."], "caution": "Some of these results are doubtful; see the notes after them.", "values": {"conductivity_W_per_m_K": 1.3, "conductivity_by_axis_W_per_m_K": {"a": 1.3, "b": 1.3, "c": 1.4}, "isotopically_pure_conductivity_W_per_m_K": 1.3, "conductivity_in_100_nm_grains_W_per_m_K": 1.0, "conductivity_by_axis_within_one_100_nm_grain_W_per_m_K": {"a": 0.99, "b": 0.99, "c": 1.1}, "frequency_below_which_heat_is_carried_in_100_nm_grains_cm-1": {"50%": 51, "90%": 92}, "percent_of_heat_by_the_lowest_three_branches_in_100_nm_grains": 50, "lattice_thermal_diffusivity_mm2_per_s": 1.2, "isochoric_heat_capacity_MJ_per_m3_K": 1.09, "heat_carriers": {"median_free_path_nm": 9.0, "median_speed_km_per_s": 1.8, "median_lifetime_ps": 5.3, "percent_of_heat_capacity_that_carries_half_the_heat": 2.5}, "frequency_below_which_heat_is_carried_cm-1": {"50%": 43, "90%": 85}, "percent_of_heat_by_frequency_cm-1": {"0 to 10": 3, "10 to 20": 22, "20 to 30": 11, "30 to 40": 11, "40 to 50": 12, "50 to 60": 13, "60 to 70": 9, "70 to 80": 6, "80 to 90": 4, "90 to 100": 3, "over 100": 5}, "percent_of_heat_by_branch": {"1": 26, "2": 12, "3": 22, "4": 6, "5": 9, "6": 4, "7 to 24": 22}, "modes_that_carry_the_most_heat": [{"branch": 1, "at": "q = (1/17, 0, 1/5)", "equivalent_wavevectors": 12, "frequency_cm-1": 12, "speed_km_per_s": 1.9, "lifetime_ps": 110, "percent_of_heat": 6.0}, {"branch": 3, "at": "q = (1/17, 0, 0)", "equivalent_wavevectors": 6, "frequency_cm-1": 17, "speed_km_per_s": 3.5, "lifetime_ps": 48, "percent_of_heat": 5.4}, {"branch": 3, "at": "q = (0, 0, 1/5)", "equivalent_wavevectors": 2, "frequency_cm-1": 16, "speed_km_per_s": 3.7, "lifetime_ps": 110, "percent_of_heat": 4.2}, {"branch": 1, "at": "q = (1/17, 0, 0)", "equivalent_wavevectors": 6, "frequency_cm-1": 9, "speed_km_per_s": 1.8, "lifetime_ps": 110, "percent_of_heat": 3.3}, {"branch": 1, "at": "q = (1/17, 1/17, 2/5)", "equivalent_wavevectors": 12, "frequency_cm-1": 22, "speed_km_per_s": 1.7, "lifetime_ps": 52, "percent_of_heat": 1.7}, {"branch": 3, "at": "q = (1/17, 0, 1/5)", "equivalent_wavevectors": 12, "frequency_cm-1": 25, "speed_km_per_s": 3.8, "lifetime_ps": 7.0, "percent_of_heat": 1.5}, {"branch": 3, "at": "q = (1/17, 1/17, 0)", "equivalent_wavevectors": 6, "frequency_cm-1": 29, "speed_km_per_s": 3.3, "lifetime_ps": 20, "percent_of_heat": 1.4}, {"branch": 2, "at": "q = (1/17, 0, 1/5)", "equivalent_wavevectors": 12, "frequency_cm-1": 13, "speed_km_per_s": 2.1, "lifetime_ps": 16, "percent_of_heat": 1.1}], "heat_capacity_weighted_anharmonic_linewidth_percent_of_frequency": 4.7, "cubic_forces_at_classical_thermal_displacements_percent_of_harmonic": 30, "four_phonon_percent_of_heat_carrying_phonons_scattering": 14, "tunnelling_percent_of_conductivity": 9}, "structure": {"cell": {"a": 4.691, "c": 15.849}, "sites": [["Ba", "4f", "1/3", "2/3", 0.6123], ["Te", "2c", "1/3", "2/3", 0.25], ["S", "2a", 0, 0, 0]], "relaxed_in": "r²SCAN+rVV10", "starting_structure": "a calculated one from the Alexandria database"}, "ground_state": {"method": "r²SCAN+rVV10", "program": "dft", "energy_above_hull_meV_per_atom": 61, "magnetic_order": "none"}, "notes_on_the_results": {"notes": ["The conductivity would be 18% higher without four-phonon scattering, and 2% lower in the relaxation-time approximation.", "Our own correction for the longest sound waves, which phono3py's mesh samples poorly, gives 9% of the conductivity.", "The grains' walls are taken to scatter every phonon. The conductivity in grains includes 0.12 W/(m K) of tunnelling, which was calculated again with the walls' scattering added to the modes' widths. The values by axis within one grain include tunnelling.", "Tunnelling isn't calculated again for the mean values without four-phonon scattering and with one isotope of each element, but is held at 0.12 W/(m K).", "By the fitted force constants, the lowest optical mode at Γ is 45 cm⁻¹, moving the atoms mostly perpendicular to c, with 56% of its kinetic energy on Ba and 44% on Te; and the lowest mode of the waves that double the cell, at A, is 25 cm⁻¹, moving the atoms mostly perpendicular to c, with 66% of its kinetic energy on Ba and 28% on Te. Under 40 cm⁻¹ the fit can be off by tens of cm⁻¹, and can hide a weak instability. A mode can be low because its atoms are heavy, so these shares needn't show which atom is held most loosely.", "At 600 K its phonons are strongly damped. Heat then also shifts their frequencies, which is left out, and can change the value by a third or more.", "A separate calculation of its harmonic spectrum, by frozen waves, found no imaginary mode at its own wavevectors.", "The remaining notes are on the crystal's structure and ground state.", "Another structure of this formula, one from Alexandria in space group R-3m, lies 30 meV per atom below the crystal."]}, "run_times": {"this_property": ["Drawing of randomly displaced supercells: 1 s on 4 vCPUs (AMD EPYC).", "r²SCAN+rVV10 single point, 44 runs: from 6 s (40 atoms, 4 k-points) to 38 s (40 atoms, 12 k-points) on 16 vCPUs, summing to 9.3 min.", "r²SCAN+rVV10 single point, 38 runs: from 20 s (24 atoms, 4 k-points) to 43 s (32 atoms, 4 k-points) on 4 vCPUs (Intel Xeon), summing to 21 min.", "r²SCAN DFPT permittivity and Born charges with their ground state (8 atoms, 72 k-points, further k-points of its own for the field's response): 15 s on 16 vCPUs (AMD EPYC).", "phono3py and FourPhonon, phonon Boltzmann transport with three-phonon scattering and randomly sampled four-phonon processes, after a fit of force constants to given forces (8 atoms, 1,445 three-phonon q-points): 2.4 min on 16 vCPUs (AMD EPYC).", "Together these used 4.6 vCPU-hours."]}}